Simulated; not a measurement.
{"formula": "Y2Te3", "space_group": "C2/m", "property": "band gap", "method": {"name": "HSE06, without phonons or spin–orbit coupling, but for the values that name the coupling", "program": "dft", "known_error": "In our tests on 150 semiconductors to which it gave 1 to 4 eV, HSE06 missed the measured gap by 0.3 eV on average, and was up to about 1 eV too narrow in ionic ones."}, "notes": ["The change that spin–orbit coupling makes to the gap is from HSE06 made self-consistent with it.", "In our tests on 16 gaps under 4 eV, HSE06 with the coupling was 0.2 eV narrower than measured on average, and it can be 1 eV narrower in an ionic crystal.", "Coordinates of k are in the reciprocal axes of the conventional cell."], "values": {"band_gap_eV": 1.13, "gap_type": "indirect", "valence_top_at": "Γ", "conduction_bottom_at": "zone-boundary point k = (0, 1, 0)", "least_direct_gap_eV": 1.86, "least_direct_gap_at": "zone-boundary point k = (0, 1, 0)", "band_gap_with_spin_orbit_eV": 0.81, "least_direct_gap_with_spin_orbit_eV": 1.76}, "structure": {"cell": {"a": 7.514, "b": 13.009, "c": 7.502, "beta": 109.52}, "sites": [["Y", "2a", 0, 0, 0], ["Y", "2d", 0, 0.5, 0.5], ["Y", "4g", 0, 0.334, 0], ["Te", "4i", 0.2488, 0, 0.7458], ["Te", "8j", 0.2493, 0.3335, 0.7486]], "relaxed_in": "r²SCAN+rVV10", "starting_structure": "a calculated one from the Alexandria database"}, "ground_state": {"method": "r²SCAN+rVV10", "program": "dft", "energy_above_hull_meV_per_atom": 0, "band_gap_eV": 0.83, "band_gap_with_spin_orbit_eV": 0.54, "magnetic_order": "none"}, "run_times": {"this_property": ["HSE06 single point with band energies, 2 runs (10 atoms): 19 s (18 k-points, bands at 1 k-point) and 35 s (40 k-points, bands at 2 k-points) on 16 vCPUs (AMD EPYC).", "HSE06+SOC single point with band energies (10 atoms, 18 k-points, bands at 1 k-point): 79 s on 32 vCPUs (AMD EPYC).", "Together these used 57 vCPU-minutes."]}}